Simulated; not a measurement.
{"property": "hyperfine couplings of a paramagnetic defect, as ESR and ENDOR would see them", "host": "α-quartz SiO₂", "formula": "SiO2", "defect": "Sn on a site of Si next to an interstitial Li", "symbol": "Sn_Si–Li_i", "charge": 0, "spin_S": "1/2", "method": "Every coupling is calculated by DFT, and not measured, in the plane-wave PAW program VASP 6.6.1 (a patched build), with the tensors as in Szász, Hornos, Marsman and Gali (Phys. Rev. B 88, 075202). Each is under its method's name: the screened hybrid HSE06; DD-PBE0, an unscreened hybrid with a share of 1/ε∞ = 0.417 of exact exchange (with ε∞ from r²SCAN in our DFT code); the meta-GGA r²SCAN; or the GGA PBEsol. With less exact exchange a trapped carrier tends to spread further. The cell has 144 sites, on r²SCAN's lattice from our DFT code, with the Γ point alone, a cutoff of 435 eV and the PAW files Li_sv_GW, O, Si_GW and Sn_d_GW. The starting structure and the spin came from an earlier search over sites, shapes and spins, in r²SCAN and HSE06 in our DFT code. HSE06 relaxed it at that spin, aiming at forces under 0.05 eV/Å. Each method was then made self-consistent at that one structure and spin, from HSE06's orbitals. The contact term includes VASP's perturbative term for the core's polarisation at O, which VASP finds with a GGA's potential in every method. It leaves out the frozen core's polarisation at Si and Sn. The calculation is scalar-relativistic, with no spin–orbit coupling, and so has no g shift and no orbital term. It has no vibrations either. Nuclear spins, moments and abundances are from EasySpin's table, after Stone (IAEA INDC(NDS)-0658 and 0650).", "lab_check": "For nuclei other than transition-metal guests' own, the method passed its check against 73 measured couplings of 45 centres: HSE06's median error in a coupling's size was 7%, with 65 within 30%. DD-PBE0's was 7%, r²SCAN's 10% and PBEsol's 19%. HSE06's median error in 16 measured quadrupole couplings' sizes was 8%, and 58 of 71 centres had the point group of their source's model. Signs weren't checked, and many of the measured values were read from abstracts or from others' tables. Another 8 measured centres have no finished calculation.", "known_error": "In tests in HSE06 on a few centres, the largest coupling of the atom with the most spin changed by up to 7% in a cell twice as large (5 centres, in SiC, AlN, Si₃N₄ and HfO₂), by up to 3% with a higher cutoff and finer grids (9 centres), and by under 1% when relaxed further (10). In the first two of those tests, weaker couplings changed by up to 11% and 6%. All of those were at the Γ point. For five more centres in smaller cells of InGaZnO₄, In₂O₃ and ZnO, three of them at a mean-value point, the higher cutoff and finer grids changed none by over 4%. In narrower gaps the spin reaches further, and the errors are larger: for Se⁺ in Si, in PBEsol, 512 sites on a mesh changed the nearest Si's coupling by about 20%, and a weaker one by over a factor of two. Each PAW file was tested on a few small radicals or free ions, against all-electron X2C in PySCF in the same functional, with the coupling's operator by our own code. Each isotope below has VASP's error in a for the worst test with s-like spin, and for the worst with pure p or d spin, whose a comes from polarisation alone, where there was such a test. Those errors are percentages of the all-electron HSE06 value, and a positive one lies on the side away from zero. With p or d spin, much of r²SCAN's and PBEsol's difference from HSE06 in a is this error in the core's treatment, so b and the atoms' spins compare the functionals more fairly. The field gradients weren't tested in that way. Quadrupole couplings of B, Zn, Ga, Ge and In may be somewhat off. Searching 61 defects again, with three times the random moves, found a lower state at 7 of their 183 stable charges (4%).", "definitions": "Couplings are for H = S·A·I, with the state's whole spin S, and include the sign of the isotope's magnetic moment. The isotropic part a is the contact term. The axial part b is half of the dipolar principal value of largest size, so an axial tensor has a + 2b along its axis and a − b across it. At g = 2, 28.0 MHz splits a line by 1 mT. Vzz is the electric field gradient's principal value of largest size, and η is |Vxx − Vyy|/|Vzz|. In the methods other than HSE06, b and Vzz are from the principal values whose axes lie nearest to HSE06's. An atom's spin is the net spin, in electrons, of all the space that is nearer to it than to any other atom, so a vacancy's is shared among its neighbours. The parts by angular momentum are those within its PAW sphere, which misses much of a diffuse orbital and can take in some of a neighbour's. Places are in Å from the defect's middle. They and the axes are in the Cartesian frame of the primitive cell below. A small v is a vacancy.", "notes": ["The quadrupole coupling of Li may be somewhat too large. "], "structure_in_HSE06": {"in_words": "One Li lies between the sites, with 4 O at 1.83 to 2.00 Å and 1 Si at 2.59 Å. One Sn lies 0.49 Å from a 4-fold site of Si, with 4 O at 1.96 to 2.11 Å. Those two atoms are 2.90 Å apart.", "atoms_as_element_x_y_z_spin": ["Li 1.44 0.09 -0.14 0.00", "Sn -1.44 -0.09 0.14 0.47", "O 0.34 -0.52 1.19 0.16", "O -0.01 0.66 -1.16 0.01", "O -2.21 1.70 0.41 0.10", "O -2.47 -0.94 -1.31 0.14", "O 2.99 -1.00 -0.75 0.00", "O 2.99 1.13 0.57 0.00", "O -3.01 -2.12 -3.48 0.01"]}, "spin_on_all_atoms_by_element": {"HSE06": {"Li": 0.0, "O": 0.52, "Si": 0.01, "Sn": 0.47}, "DD-PBE0": {"Li": 0.0, "O": 0.51, "Si": 0.01, "Sn": 0.49}, "r²SCAN": {"Li": 0.0, "O": 0.53, "Si": 0.01, "Sn": 0.46}, "PBEsol": {"Li": 0.0, "O": 0.55, "Si": 0.02, "Sn": 0.43}}, "isotopes": {"¹¹⁹Sn": {"I": "1/2", "γ/2π_MHz/T": -15.966, "natural_abundance_percent": 8.59, "tests_on_radicals": {"with s-like spin": {"all_electron_a_in_HSE06_MHz": -4108, "VASP's_error_percent": {"HSE06": -2, "r²SCAN": -3, "PBEsol": 4}}, "with pure p spin": {"all_electron_a_in_HSE06_MHz": -1134, "VASP's_error_percent": {"HSE06": -9, "r²SCAN": -22, "PBEsol": 8}}, "VASP's_error_in_b_in_HSE06_percent": 0}}, "⁷Li": {"I": "3/2", "γ/2π_MHz/T": 16.548, "Q_barn": -0.04, "natural_abundance_percent": 92.41, "tests_on_radicals": {"with s-like spin": {"all_electron_a_in_HSE06_MHz": 385, "VASP's_error_percent": {"HSE06": -5, "r²SCAN": -7, "PBEsol": -4}}}}, "¹⁷O": {"I": "5/2", "γ/2π_MHz/T": -5.774, "Q_barn": -0.0256, "natural_abundance_percent": 0.038, "tests_on_radicals": {"with s-like spin": {"all_electron_a_in_HSE06_MHz": -275, "VASP's_error_percent": {"HSE06": 3, "r²SCAN": 15, "PBEsol": 6}}, "with pure p spin": {"all_electron_a_in_HSE06_MHz": -58.8, "VASP's_error_percent": {"HSE06": 5, "r²SCAN": 69, "PBEsol": 19}}, "VASP's_error_in_b_in_HSE06_percent": 2}}, "²⁹Si": {"I": "1/2", "γ/2π_MHz/T": -8.465, "natural_abundance_percent": 4.6832, "tests_on_radicals": {"with s-like spin": {"all_electron_a_in_HSE06_MHz": -416, "VASP's_error_percent": {"HSE06": 1, "r²SCAN": -5, "PBEsol": 2}}, "with pure p spin": {"all_electron_a_in_HSE06_MHz": -145, "VASP's_error_percent": {"HSE06": 3, "r²SCAN": -15, "PBEsol": 8}}, "VASP's_error_in_b_in_HSE06_percent": -1}}}, "about_the_shells": "No symmetry was imposed on the runs. The approximate point group has those of the crystal's operations that keep the nearby atoms within 0.07 Å (0.2 Å in a flexible network, if its bonds match), and the main spins and their couplings within 15%, in HSE06 or on a mesh if one was run. Spins and tensors are averaged over it, since the supercell and its k-point often have less symmetry than the defect. Where they split like nuclei by more than that, the group found is too low. A shell is the nuclei of one element that lie about as far from the defect's middle and whose principal values match within about 5% of the largest, by symmetry or by chance. Its values are their mean, and its place, neighbours and axis are those of one of them. Only the defect's own atoms, those with the most spin and the most strongly coupled are given, and none that lies nearly as close to the defect's image in the next cell. The values are for one frozen structure, whose spin can be gathered on fewer atoms than ESR finds. A real centre that hops or tunnels between like distortions shows their average, and one on another of the host's sites may differ.", "approximate_point_group": "C1", "shells": [{"nucleus": "¹¹⁹Sn", "count": 1, "role": "the defect's own and the one with the most spin in HSE06", "place_Å": "-1.44 -0.09 0.14", "neighbours": "4 O at 1.96 to 2.11 Å", "spin_on_each_atom": {"HSE06": 0.469, "DD-PBE0": 0.485, "r²SCAN": 0.46, "PBEsol": 0.428}, "spin_in_its_sphere_in_HSE06": {"s": 0.318, "p": 0.09, "d": 0.015, "f": 0.017}, "isotropic_a_MHz": {"HSE06": -15490, "DD-PBE0": -15697, "r²SCAN": -16213, "PBEsol": -14770}, "axial_b_MHz": {"HSE06": -212, "DD-PBE0": -235, "r²SCAN": -204, "PBEsol": -169}, "principal_values_in_HSE06_MHz": [-15914, -15285, -15270], "axis_of_b_in_HSE06": "-0.30 -0.60 0.74"}, {"nucleus": "⁷Li", "count": 1, "role": "the defect's own", "place_Å": "1.44 0.09 -0.14", "from_the_nearest_atom_with_the_most_spin_Å": 2.9, "neighbours": "4 O at 1.83 to 2.00 Å and 1 Si at 2.59 Å", "spin_on_each_atom": {"HSE06": 0.002, "DD-PBE0": 0.002, "r²SCAN": 0.003, "PBEsol": 0.003}, "isotropic_a_MHz": {"HSE06": 1.07, "DD-PBE0": 0.75, "PBEsol": 1.69}, "axial_b_MHz": {"HSE06": 0.9, "DD-PBE0": 0.91, "r²SCAN": 0.9, "PBEsol": 0.87}, "principal_values_in_HSE06_MHz": [2.86, 0.51, -0.17], "axis_of_b_in_HSE06": "0.76 0.30 -0.57", "quadrupole_coupling_eQVzz/h_MHz": {"HSE06": -0.14, "DD-PBE0": -0.14, "r²SCAN": -0.15, "PBEsol": -0.14}}, {"nucleus": "¹⁷O", "count": 1, "place_Å": "0.34 -0.52 1.19", "from_the_nearest_atom_with_the_most_spin_Å": 2.11, "neighbours": "1 Si at 1.60 Å, 1 Li at 1.83 Å and 1 Sn at 2.11 Å", "spin_on_each_atom": {"HSE06": 0.165, "DD-PBE0": 0.164, "r²SCAN": 0.165, "PBEsol": 0.167}, "spin_in_its_sphere_in_HSE06": {"s": 0.015, "p": 0.127}, "isotropic_a_MHz": {"HSE06": -130, "DD-PBE0": -138, "r²SCAN": -133, "PBEsol": -119}, "core's_part_of_a_in_HSE06_MHz": 20.2, "axial_b_MHz": {"HSE06": -26.5, "DD-PBE0": -26.7, "r²SCAN": -26.5, "PBEsol": -25.5}, "principal_values_in_HSE06_MHz": [-183, -104, -103], "axis_of_b_in_HSE06": "0.95 0.02 0.31", "quadrupole_coupling_eQVzz/h_MHz": {"HSE06": 3.2, "DD-PBE0": 3.2, "r²SCAN": 3.07, "PBEsol": 3.11}, "η_in_HSE06": 0.97}, {"nucleus": "¹⁷O", "count": 1, "place_Å": "-2.47 -0.94 -1.31", "from_the_nearest_atom_with_the_most_spin_Å": 1.97, "neighbours": "1 Si at 1.59 Å and 1 Sn at 1.97 Å", "spin_on_each_atom": {"HSE06": 0.138, "DD-PBE0": 0.135, "r²SCAN": 0.139, "PBEsol": 0.143}, "spin_in_its_sphere_in_HSE06": {"s": 0.013, "p": 0.108}, "isotropic_a_MHz": {"HSE06": -115, "DD-PBE0": -120, "r²SCAN": -118, "PBEsol": -107}, "core's_part_of_a_in_HSE06_MHz": 17.0, "axial_b_MHz": {"HSE06": -22.4, "DD-PBE0": -22.2, "r²SCAN": -22.7, "PBEsol": -22.2}, "principal_values_in_HSE06_MHz": [-159, -92.3, -92.0], "axis_of_b_in_HSE06": "0.46 0.06 0.89", "quadrupole_coupling_eQVzz/h_MHz": {"HSE06": -4.43, "DD-PBE0": -4.47, "r²SCAN": -4.18, "PBEsol": -4.3}, "η_in_HSE06": 0.7}, {"nucleus": "¹⁷O", "count": 1, "place_Å": "-2.21 1.70 0.41", "from_the_nearest_atom_with_the_most_spin_Å": 1.96, "neighbours": "1 Si at 1.59 Å and 1 Sn at 1.96 Å", "spin_on_each_atom": {"HSE06": 0.102, "DD-PBE0": 0.098, "r²SCAN": 0.102, "PBEsol": 0.108}, "spin_in_its_sphere_in_HSE06": {"s": 0.009, "p": 0.08}, "isotropic_a_MHz": {"HSE06": -74.8, "DD-PBE0": -77.3, "r²SCAN": -77.3, "PBEsol": -71.9}, "core's_part_of_a_in_HSE06_MHz": 12.9, "axial_b_MHz": {"HSE06": -17.0, "DD-PBE0": -16.7, "r²SCAN": -17.1, "PBEsol": -17.0}, "principal_values_in_HSE06_MHz": [-109, -58.0, -57.7], "axis_of_b_in_HSE06": "-0.24 0.94 -0.25", "quadrupole_coupling_eQVzz/h_MHz": {"HSE06": -4.36, "DD-PBE0": -4.4, "r²SCAN": -4.12, "PBEsol": -4.22}, "η_in_HSE06": 0.79}, {"nucleus": "¹⁷O", "count": 1, "place_Å": "-3.05 -1.77 2.39", "from_the_nearest_atom_with_the_most_spin_Å": 3.24, "neighbours": "2 Si at 1.61 Å", "spin_on_each_atom": {"HSE06": 0.055, "DD-PBE0": 0.058, "r²SCAN": 0.056, "PBEsol": 0.053}, "spin_in_its_sphere_in_HSE06": {"s": 0.003, "p": 0.014}, "isotropic_a_MHz": {"HSE06": -31.4, "DD-PBE0": -32.6, "r²SCAN": -36.1, "PBEsol": -30.3}, "core's_part_of_a_in_HSE06_MHz": 2.04, "axial_b_MHz": {"HSE06": -3.37, "DD-PBE0": -3.47, "r²SCAN": -3.87, "PBEsol": -3.19}, "principal_values_in_HSE06_MHz": [-38.1, -28.1, -28.0], "axis_of_b_in_HSE06": "-0.53 -0.49 0.69", "quadrupole_coupling_eQVzz/h_MHz": {"HSE06": -5.54, "DD-PBE0": -5.65, "r²SCAN": -5.29, "PBEsol": -5.23}, "η_in_HSE06": 0.2}, {"nucleus": "¹⁷O", "count": 1, "place_Å": "-0.01 0.66 -1.16", "from_the_nearest_atom_with_the_most_spin_Å": 2.07, "neighbours": "1 Si at 1.60 Å, 1 Li at 1.86 Å and 1 Sn at 2.07 Å", "spin_on_each_atom": {"HSE06": 0.006, "DD-PBE0": 0.004, "r²SCAN": 0.006, "PBEsol": 0.01}, "spin_in_its_sphere_in_HSE06": {"s": 0.001, "p": 0.004}, "isotropic_a_MHz": {"HSE06": -10.9, "DD-PBE0": -8.45, "r²SCAN": -9.82, "PBEsol": -15.6}, "core's_part_of_a_in_HSE06_MHz": 0.49, "axial_b_MHz": {"HSE06": -1.35, "DD-PBE0": -1.15, "r²SCAN": -1.29, "PBEsol": -1.7}, "principal_values_in_HSE06_MHz": [-13.6, -9.73, -9.47], "axis_of_b_in_HSE06": "0.73 0.35 -0.59", "quadrupole_coupling_eQVzz/h_MHz": {"HSE06": -4.71, "DD-PBE0": -4.77, "r²SCAN": -4.48, "PBEsol": -4.5}, "η_in_HSE06": 0.33}, {"nucleus": "²⁹Si", "count": 1, "place_Å": "-2.15 -2.27 -2.12", "from_the_nearest_atom_with_the_most_spin_Å": 3.22, "neighbours": "4 O at 1.59 to 1.62 Å", "spin_on_each_atom": {"HSE06": 0.004, "DD-PBE0": 0.003, "r²SCAN": 0.004, "PBEsol": 0.005}, "spin_in_its_sphere_in_HSE06": {"s": 0.001, "p": 0.001, "d": 0.002}, "isotropic_a_MHz": {"HSE06": -5.71, "DD-PBE0": -3.83, "r²SCAN": -5.94, "PBEsol": -8.37}, "axial_b_MHz": {"HSE06": -1.35, "DD-PBE0": -1.28, "r²SCAN": -1.32, "PBEsol": -1.4}, "principal_values_in_HSE06_MHz": [-8.4, -4.49, -4.24], "axis_of_b_in_HSE06": "-0.41 0.89 0.17"}], "agreement_between_methods": {"about": "Each is against HSE06. The overlap is 1 − Σ|s − s′|/Σ(|s| + |s′|) over all atoms, and is 1 where their spins are the same. The counts and the mean are over the shells above that have a principal value of 5 MHz or more in HSE06, and the mean is of the changes' sizes, in the principal value whose axis lies nearest to that of HSE06's largest.", "DD-PBE0": {"overlap_of_the_atoms'_spins": 0.98, "shells_with_the_same_sign_of_a": "7 of 7", "same_strongest_shell": true, "mean_change_in_the_largest_principal_value_percent": 9}, "r²SCAN": {"overlap_of_the_atoms'_spins": 0.99, "shells_with_the_same_sign_of_a": "7 of 7", "same_strongest_shell": true, "mean_change_in_the_largest_principal_value_percent": 5}, "PBEsol": {"overlap_of_the_atoms'_spins": 0.96, "shells_with_the_same_sign_of_a": "7 of 7", "same_strongest_shell": true, "mean_change_in_the_largest_principal_value_percent": 14}}, "host_crystal": {"space_group": "P3_221", "primitive_cell_Å": ["4.9192 0.0000 0.0000", "-2.4596 4.2602 0.0000", "0.0000 0.0000 5.4160"], "supercell_matrix": [[-2, 1, 0], [-2, -3, 0], [2, 1, 2]], "nearest_image_Å": 13}, "run_times": ["a rough start in PBEsol or PBEsol+U, an HSE06 relaxation, and the couplings in HSE06 and then in the three other methods, in VASP (145 atoms): 5,967 s on 16 vCPUs (AMD EPYC)."]}